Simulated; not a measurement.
{"formula": "Zr6RuGe2", "space_group": "P-62m", "property": "relaxed structure and formation energy", "method": {"name": "r²SCAN", "program": "dft", "known_error": "On alloys and other crystals with few anions or none in our tests, it missed measured formation enthalpies by 0.05 eV per atom and volumes by 1.5% on average. Its competing phases and elements may have used any of our builds. Put on one zero, their energies agreed within 0.13 meV per atom in nine of ten, but about one magnetic run in fifty ended in another state."}, "notes": ["A learned potential took the relaxation's first steps, and DFT finished it. No distortion of lower symmetry was looked for, except any that an order of spins or orbitals brings, so the crystal may be unstable against one.", "The hull is built from a list of measured and predicted phases of these elements, in the same method. Most of those were relaxed by a learned potential and then loosely by DFT, which in a few left the potential's cell as it was.", "In our tests the cohesive energies of 22 transition metals missed by 0.4 eV per atom on average, and a compound carries its elements' errors in proportion.", "The states at the Fermi level are averaged over about 0.1 eV.", "A label such as Zr1 counts that element's sites, in the structure's order.", "The formation energy is relative to ω-Zr (lower in r²SCAN than its usual form), hcp Ru and diamond Ge.", "Our list of phases has no other structure of this formula, so none was compared."], "values": {"formation_energy_eV_per_atom": -0.614, "energy_above_hull_meV_per_atom": 84, "cohesive_energy_eV_per_atom": 5.97, "band_gap_eV": 0.0, "states_at_fermi_level_per_eV_per_atom": 1.15, "unenhanced_sommerfeld_coefficient_mJ_per_K2_per_mol_of_atoms": 2.71, "density_g_per_cm3": 7.3, "volume_Å3_per_atom": 20.07, "magnetic_order": "none", "dimensions_of_bonding": 3, "is_polar": false, "nearest_neighbours_Å": {"Zr–Ru": 2.65, "Zr–Ge": 2.88}, "neighbours": {"Zr1": "4 Ge at 2.92 Å, 8 Zr (2 at 3.10, 4 at 3.28 and 2 at 3.60 Å) and 1 Ru at 3.14 Å", "Zr2": "2 Ru at 2.65 Å, 2 Ge at 2.88 Å and 10 Zr at 3.10 to 3.60 Å", "Ru": "9 Zr (6 at 2.65 and 3 at 3.14 Å)", "Ge": "9 Zr (3 at 2.88 and 6 at 2.92 Å)"}, "shortest_distances_of_other_pairs_Å": {"Ru–Ru": 3.6, "Ge–Ge": 3.6}, "lowest_mixture_of_other_formulas": [{"formula": "Zr2Ge", "space_group": "I4/mcm", "share_of_atoms": 0.667, "formation_energy_eV_per_atom": -0.806, "structure_is_by_analogy": true}, {"formula": "ZrRu", "space_group": "Pm-3m", "share_of_atoms": 0.222, "formation_energy_eV_per_atom": -0.72, "structure_is_from": "the Materials Project"}, {"formula": "Zr", "share_of_atoms": 0.111}], "energy_above_that_mixture_meV_per_atom": 84}, "structure": {"cell": {"a": 7.614, "c": 3.599}, "sites": [["Zr", "3f", 0.4123, 0, 0], ["Zr", "3g", 0.7446, 0, 0.5], ["Ru", "1a", 0, 0, 0], ["Ge", "2d", "1/3", "2/3", 0.5]], "relaxed_in": "r²SCAN", "before_relaxation": {"source": "a calculated one from the Alexandria database", "space_group": "P-62m", "cell": {"a": 7.685, "c": 3.569}, "sites": [["Zr", "3f", 0.4108, 0, 0], ["Zr", "3g", 0.7424, 0, 0.5], ["Ru", "1a", 0, 0, 0], ["Ge", "2d", "1/3", "2/3", 0.5]]}}, "notes_on_the_results": {"notes": ["No lower state came from starting with parallel or opposed spins."]}, "run_times": {"relaxation_and_ground_state": ["The learned potential PET-MAD, first guess at the structure, which DFT may not use (9 atoms): 14 s on 4 vCPUs (Intel Xeon).", "r²SCAN single point, 15 runs (9 atoms): from 14 s (360 k-points, light settings) to 44 s (250 k-points, spin-polarised, light settings) on 4 vCPUs (AMD EPYC), summing to 6.9 min.", "r²SCAN single point, 3 runs (18 atoms, spin-polarised, light settings): from 15 s (5×5×5 k-mesh) to 35 s (180 k-points) on 16 vCPUs (AMD EPYC), summing to 68 s.", "r²SCAN relaxation (9 atoms, 250 k-points, 5 steps): 20 s on 4 vCPUs (AMD EPYC).", "r²SCAN single point with band energies (9 atoms, 275 k-points, bands at 132 k-points): 11 s on 16 vCPUs (AMD EPYC).", "Together these used 51 vCPU-minutes."]}}